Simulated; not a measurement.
{"formula": "ErPdTl", "space_group": "P-62m", "property": "surface energy and work function", "of": {"face": "(1 1 -2 0)", "terminations": ["2 Er, with Tl at 0.57 Å beneath it as cut", "Er, with 3 Pd at 0.79 Å beneath it as cut"]}, "method": {"name": "r²SCAN on a slab", "program": "our DFT code", "known_error": "In our r²SCAN tests, work functions were 0.2 eV too low on average and up to 0.7 (37 faces of 16 crystals), and five elements' mean surface energies within 21% of measurement; compounds' are untested."}, "notes": ["The surface stress is rough: in our test on one face of a metal, it went from 0.8 to 1.9 N/m with the mesh and the thickness.", "The slab's two sides differ, so its energy and stress are their means, and any pair of numbers is in the order of the terminations.", "The slab is bare and stoichiometric. A learned potential (PET-OMat) chose its cut and starting positions, from which r²SCAN relaxed it, with its middle held. A reconstruction may have been missed, and no other thickness was tried.", "The values leave out spin–orbit coupling.", "The remaining notes are on the crystal's structure and ground state.", "Er is calculated as trivalent, with its 4f electrons held in the core, so their moment and levels are left out. Its PAW file is pslibrary's, regenerated with an added f projector that was set by agreement with VASP.", "The ground state's values with spin–orbit coupling are our DFT code's without it, plus the changes that VASP finds in r²SCAN, since our DFT code can't add it with our PAW files that hold 4f electrons in the core."], "caution": "The crystal's structure or ground state is in some doubt; see the notes after the results.", "values": {"mean_surface_energy_J_per_m2": 1.24, "work_function_eV": [3.66, 3.76], "mean_tensile_surface_stress_averaged_over_directions_N_per_m": 0.3, "outer_atoms_move_out_from_slab_middle_A": [{"Er": -0.34}, {"Er": -0.28}]}, "structure": {"cell": {"a": 7.827, "c": 3.647}, "sites": [["Er", "3f", 0.3995, 0, 0], ["Pd", "1a", 0, 0, 0], ["Pd", "2d", "1/3", "2/3", 0.5], ["Tl", "3g", 0.7278, 0, 0.5]], "relaxed_in": "r²SCAN", "starting_structure": "a measured one from the Crystallography Open Database", "slab": {"atoms": 27, "thickness_A": 11.7, "surface_cell": {"a": 3.65, "b": 13.56, "gamma": 90.0}}}, "ground_state": {"method": "r²SCAN", "program": "our DFT code", "energy_above_hull_meV_per_atom": 0, "magnetic_order_without_4f_moments": "none"}, "notes_on_the_results": {"notes": ["The cut breaks 16.2 Er–Tl (3.31 Å), 14.2 Er–Pd (3.01 to 3.13 Å) and 8.1 Pd–Tl (2.80 to 2.88 Å) bonds per nm², for the two new faces together.", "Another cut of this face gives 1.21 J/m², as the mean of its two sides.", "The remaining notes are on the crystal's structure and ground state.", "Learned potentials relaxed some other structures of this formula and put them higher, and DFT didn't calculate them, so one may still be lower."]}, "run_times": {"this_property": ["The learned potential PET-OMat, first guess at the structure, which DFT may not use (9 atoms): 8 s on 4 vCPUs (AMD EPYC).", "The learned potential PET-OMat, screening and relaxations of candidate slabs, 3 runs (at most 112 atoms): from 65 s (1 face) to 3.9 min (10 faces) on 16 vCPUs, summing to 6.1 min.", "Our DFT code, r²SCAN relaxation in a fixed cell, 5 runs (cell with vacuum): from 31 s (27 atoms, 30 k-points, 4 steps) to 6.2 min (72 atoms, 15 k-points, 5 steps) on 16 vCPUs, summing to 14 min.", "Our DFT code, r²SCAN relaxation in a fixed cell (36 atoms, 30 k-points, cell with vacuum, 5 steps): 5.6 min on 4 vCPUs (Intel Xeon 6975P-C).", "Our DFT code, r²SCAN single point, 5 runs: from 97 s (9 atoms, 1,020 k-points) to 8.8 min (36 atoms, 60 k-points, cell with vacuum) on 4 vCPUs, summing to 18 min.", "Our DFT code, r²SCAN single point, 6 runs: from 35 s (18 atoms, 105 k-points, cell with vacuum) to 5.5 min (72 atoms, 28 k-points, cell with vacuum) on 16 vCPUs, summing to 11 min.", "Together these used 9.8 vCPU-hours.", "These runs were for 6 cuts of its faces together."]}}